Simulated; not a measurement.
{"formula": "Ti2RuGa3", "space_group": "P6_3/mmc", "property": "relaxed structure and formation energy", "method": {"name": "r²SCAN", "program": "dft", "known_error": "On alloys and other crystals with few anions or none in our tests, it missed measured formation enthalpies by 0.05 eV per atom and volumes by 1.5% on average. Its competing phases and elements may have used any of our builds. Put on one zero, their energies agreed within 0.13 meV per atom in nine of ten, but about one magnetic run in fifty ended in another state."}, "notes": ["A learned potential took the relaxation's first steps, and DFT finished it. No distortion of lower symmetry was looked for, except any that an order of spins or orbitals brings, so the crystal may be unstable against one.", "The hull is built from a list of measured and predicted phases of these elements, in the same method. Most of those were relaxed by a learned potential and then loosely by DFT, which in a few left the potential's cell as it was.", "In our tests the cohesive energies of 22 transition metals missed by 0.4 eV per atom on average, and a compound carries its elements' errors in proportion.", "The states at the Fermi level are averaged over about 0.1 eV.", "The formation energy is relative to ω-Ti (lower in r²SCAN than its usual form), hcp Ru and α-Ga.", "Our list of phases has no other structure of this formula, so none was compared."], "caution": "Some of these results are doubtful; see the notes after them.", "structure": {"cell": {"a": 5.062, "c": 8.163}, "sites": [["Ti", "4f", "1/3", "2/3", 0.0533], ["Ru", "2a", 0, 0, 0], ["Ga", "6h", 0.8302, 0.6604, 0.25]], "relaxed_in": "r²SCAN", "before_relaxation": {"source": "a guess, made by putting other elements into a known structure and scaling its cell", "space_group": "P6_3/mmc", "cell": {"a": 5.096, "c": 8.142}, "sites": [["Ti", "4f", "1/3", "2/3", 0.056], ["Ru", "2a", 0, 0, 0], ["Ga", "6h", 0.8318, 0.6636, 0.25]]}}, "values": {"formation_energy_eV_per_atom": -0.499, "energy_above_hull_meV_per_atom": 74, "cohesive_energy_eV_per_atom": 4.53, "band_gap_eV": 0.0, "states_at_fermi_level_per_eV_per_atom": 0.49, "unenhanced_sommerfeld_coefficient_mJ_per_K2_per_mol_of_atoms": 1.15, "density_g_per_cm3": 7.44, "volume_Å3_per_atom": 15.1, "magnetic_order": "antiferromagnetic", "kind_of_order_is_decided_in_this_method": false, "net_moment_μB_per_formula_unit": 0.0, "dimensions_of_bonding": 3, "is_polar": false, "nearest_neighbours_Å": {"Ga–Ga": 2.48, "Ru–Ga": 2.53, "Ti–Ga": 2.86}, "neighbours": {"Ti": "9 Ga (3 at 2.86 and 6 at 3.00 Å), 3 Ru at 2.95 Å and 4 Ti (3 at 3.05 and 1 at 3.21 Å)", "Ru": "6 Ga at 2.53 Å and 6 Ti at 2.95 Å [icosahedron]", "Ga": "4 Ga (2 at 2.48 and 2 at 2.58 Å), 2 Ru at 2.53 Å and 6 Ti (2 at 2.86 and 4 at 3.00 Å) [icosahedron]"}, "lowest_mixture_of_other_formulas": [{"formula": "TiGa2", "space_group": "I4_1/amd", "share_of_atoms": 0.667, "formation_energy_eV_per_atom": -0.483, "structure_is_from": "the Materials Project"}, {"formula": "Ti2Ru3Ga", "space_group": "P-3m1", "share_of_atoms": 0.333, "formation_energy_eV_per_atom": -0.754, "structure_is_by_analogy": true}], "energy_above_that_mixture_meV_per_atom": 74}, "notes_on_the_results": {"notes": ["The magnetic order is undecided, since the lowest states are too close to rank with confidence. DFT often gives a metal weak moments that the real one lacks, so this one's may not be real.", "In its magnetic order, a distortion strains the crystal by up to 0.3%, which is averaged out in the structure that is given."]}, "run_times": {"relaxation_and_ground_state": ["The learned potential PET-MAD, first guess at the structure, which DFT may not use (12 atoms): 11 s on 4 vCPUs (AMD EPYC).", "r²SCAN single point, 9 runs (12 atoms): from 7 s (245 k-points, light settings) to 35 s (245 k-points, spin-polarised, light settings) on 4 vCPUs, summing to 2.8 min.", "r²SCAN single point, 7 runs (spin-polarised): from 12 s (12 atoms, 600 k-points) to 47 s (24 atoms, 300 k-points) on 16 vCPUs (AMD EPYC), summing to 2.7 min.", "r²SCAN relaxation, 3 runs (5 steps): from 9 s (12 atoms, 320 k-points) to 36 s (24 atoms, 120 k-points, spin-polarised) on 16 vCPUs (AMD EPYC), summing to 58 s.", "r²SCAN single point with band energies (24 atoms, 300 k-points, bands at 137 k-points, spin-polarised): 94 s on 16 vCPUs (AMD EPYC).", "Together these used 96 vCPU-minutes."]}}